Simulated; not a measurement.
{"formula": "Sr6Mg7H26", "space_group": "C2/m", "property": "surface energy and band edges", "of": {"face": "(0 1 0)", "termination": "half a plane of Mg2H16, with Sr6Mg5H10 at 1.41 Å beneath it as cut"}, "method": {"name": "r²SCAN on a slab, with HSE06 for the band edges that are marked so", "program": "dft", "known_error": "In our tests on ten faces, ionisation energies were on average 0.4 eV off in HSE06 and 0.8 in r²SCAN, and up to 1.1 and 1.7 too low (MgO), and seven faces' affinities 0.3 and 0.4 eV off on average, and up to 0.9 and 1.2; the surface energy is untested."}, "notes": ["The band edges are the crystal's own, and leave out the face's states in the gap.", "The cut leaves half of one plane on each side, and a face that ends in a whole plane can have very different values.", "The slab is bare and stoichiometric. A learned potential (PET-OMat) chose its cut and starting positions, from which r²SCAN relaxed it, with its middle held. A reconstruction may have been missed.", "The remaining notes are on the crystal's structure and ground state.", "The measured crystal that matches it was made under high pressure, and may be only metastable at normal pressure.", "The gap in r²SCAN is typically 20 to 30% too narrow, by our tests."], "caution": "Some of these results are doubtful; see the notes after them.", "values": {"surface_energy_J_per_m2": 0.64, "ionisation_energy_eV": 5.56, "electron_affinity_eV": 2.07, "ionisation_energy_hse06_eV": 5.88, "electron_affinity_hse06_eV": 1.95, "gap_at_face_eV": 3.39, "filled_surface_states_above_valence_top_eV": 0.1, "tensile_surface_stress_averaged_over_directions_N_per_m": 0.9, "outer_atoms_move_out_from_slab_middle_A": {"H": {"least": -0.53, "greatest": 0.63}, "Mg": 0.17}}, "structure": {"cell": {"a": 18.14, "b": 5.618, "c": 11.55, "beta": 128.45}, "sites": [["Sr", "4i", 0.1443, 0, 0.4064], ["Sr", "4i", 0.1598, 0, 0.9018], ["Sr", "4i", 0.3512, 0, 0.8455], ["Mg", "2a", 0, 0, 0], ["Mg", "4h", 0, 0.2441, 0.5], ["Mg", "4i", 0.2783, 0, 0.2901], ["Mg", "4i", 0.4844, 0, 0.2207], ["H", "4i", 0.0931, 0, 0.5771], ["H", "4i", 0.1291, 0, 0.1684], ["H", "4i", 0.3503, 0, 0.0764], ["H", "4i", 0.3849, 0, 0.6708], ["H", "4i", 0.4122, 0, 0.4231], ["H", "8j", 0.0124, 0.2264, 0.6789], ["H", "8j", 0.0263, 0.2535, 0.9162], ["H", "8j", 0.2452, 0.2588, 0.6193], ["H", "8j", 0.2483, 0.2662, 0.8537]], "relaxed_in": "r²SCAN", "starting_structure": "a measured one, of the deuterated compound, from the Crystallography Open Database", "slab": {"atoms": 234, "thickness_A": 16.9, "surface_cell": {"a": 11.55, "b": 14.21, "gamma": 88.9}}}, "ground_state": {"method": "r²SCAN", "program": "dft", "energy_above_hull_meV_per_atom": 3, "magnetic_order": "none"}, "notes_on_the_results": {"notes": ["Relaxing moves H atoms by up to 2.2 Å, so the values are of a face that has rearranged, and may no longer end as it was cut.", "The cut breaks 21.9 Sr–H (2.43 to 2.85 Å) and 4.9 Mg–H (1.91 to 2.02 Å) bonds per nm², besides 4.9 Sr–H (2.89 to 3.07 Å) contacts, for the two new faces together."]}, "run_times": {"this_property": ["The learned potential PET-OMat, first guess at the structure, which DFT may not use (39 atoms): 11 s on 4 vCPUs (AMD EPYC).", "The learned potential PET-OMat, screening and relaxations of candidate slabs, 7 runs: from 11 s (at most 128 atoms) to 15 min (at most 128 atoms, 12 faces) on 16 vCPUs (AMD EPYC), summing to 38 min.", "r²SCAN relaxation in a fixed cell, 7 runs (cell with vacuum): from 36 s (78 atoms, 9 k-points, 5 steps) to 1.7 min (234 atoms, 4 k-points, 4 steps) on 16 vCPUs (AMD EPYC), summing to 7.5 min.", "r²SCAN single point, 14 runs: from 6 s (39 atoms, 48 k-points) to 1.8 min (234 atoms, 6 k-points, cell with vacuum) on 16 vCPUs, summing to 9.4 min.", "r²SCAN single point with band energies, 3 runs (cell with vacuum): from 81 s (117 atoms, 16 k-points, bands at 18 k-points) to 3.6 min (234 atoms, 6 k-points, bands at 14 k-points) on 16 vCPUs (AMD EPYC), summing to 8.2 min.", "r²SCAN single point with band energies, 2 runs (39 atoms, bands at 1 k-point): 10 s (16 k-points) and 14 s (24 k-points) on 4 vCPUs (AMD EPYC).", "HSE06 single point with band energies (39 atoms, 16 k-points, bands at 6 k-points): 27 s on 16 vCPUs (AMD EPYC).", "HSE06 single point, 3 runs (cell with vacuum): from 1.7 min (78 atoms, 9 k-points) to 3.0 min (156 atoms, 2 k-points) on 16 vCPUs, summing to 6.5 min.", "Together these used 19 vCPU-hours.", "These runs were for 4 cuts of its faces together."]}}